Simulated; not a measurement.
{"formula": "Nb3TeCl7", "space_group": "P-3m1", "property": "electric field gradients and quadrupole couplings", "method": {"name": "r²SCAN+rVV10", "program": "dft", "known_error": "In our tests on 74 crystals, 83 quadrupole couplings of various elements lay typically 10% from the measured ones, and within 25% four times in five, though small ones can be far off."}, "notes": ["The gradients are for atoms at rest. Vzz is the tensor's principal value of largest size. A coupling is the size of eQVzz/h, for the isotope's tabulated quadrupole moment Q (Stone, IAEA, INDC(NDS)-0833, 2021). A site's number counts its element's sites in the structure's order.", "Spin–orbit coupling is left out, which can move the gradients at and beside Te. In our tests it moved some heavy elements' by next to nothing, and Bi's in Bi₂Se₃ by over half."], "caution": "The crystal's structure or ground state is in some doubt; see the notes after the results.", "values": {"sites": {"Nb": {"Vzz_1e21_V_per_m2": -8.21, "asymmetry": 0.17, "isotope": "93Nb", "quadrupole_coupling_size_MHz": 63.5, "highest_NQR_line_MHz": 10.6}, "Te": {"Vzz_1e21_V_per_m2": -0.7, "asymmetry": 0.0}, "Cl1": {"Vzz_1e21_V_per_m2": -3.72, "asymmetry": 0.0, "Vzz_axis": "along c", "isotope": "35Cl", "quadrupole_coupling_size_MHz": 7.34, "highest_NQR_line_MHz": 3.67}, "Cl2": {"Vzz_1e21_V_per_m2": 8.32, "asymmetry": 0.52, "Vzz_axis": "at right angles to c", "isotope": "35Cl", "quadrupole_coupling_size_MHz": 16.4, "highest_NQR_line_MHz": 8.58}, "Cl3": {"Vzz_1e21_V_per_m2": -5.85, "asymmetry": 0.21, "Vzz_axis": "at 89° to its shortest bond (to Nb)", "isotope": "35Cl", "quadrupole_coupling_size_MHz": 11.5, "highest_NQR_line_MHz": 5.82}}}, "structure": {"cell": {"a": 6.892, "c": 12.646}, "sites": [["Nb", "6i", 0.473, 0.527, 0.2399], ["Te", "2d", "1/3", "2/3", 0.4087], ["Cl", "2d", "1/3", "2/3", 0.8684], ["Cl", "6i", 0.1655, 0.8345, 0.6592], ["Cl", "6i", 0.1677, 0.8323, 0.1154]], "relaxed_in": "r²SCAN+rVV10", "starting_structure": "a calculated one from the Materials Project"}, "ground_state": {"method": "r²SCAN+rVV10", "program": "dft", "energy_above_hull_meV_per_atom": 0, "magnetic_order": "none"}, "notes_on_the_results": {"notes": ["By Löwdin's projections, Cl1's p orbital along the axis of Vzz holds 1.86 electrons, and the two across it 1.79 each on average; Cl2's p orbital along the axis of Vzz holds 1.69 electrons, and the two across it 1.84 each on average; Cl3's p orbital along the axis of Vzz holds 1.82 electrons, and the two across it 1.72 each on average. These counts move charge from anions to cations, so they compare only between sites with like neighbours, and to about 0.03 electron. In our tests an imbalance of under 0.2 electron followed the gradient poorly.", "The remaining notes are on the crystal's structure and ground state.", "At its size, the gap in r²SCAN+rVV10 is typically 20 to 40% too narrow, by our tests, and can be under half the real one."]}, "run_times": {"this_property": ["r²SCAN+rVV10 single point with electric field gradients (22 atoms, 108 k-points): 19 s on 16 vCPUs (AMD EPYC).", "r²SCAN+rVV10 single point (22 atoms, 108 k-points): 14 s on 16 vCPUs (AMD EPYC).", "Together these used 8.8 vCPU-minutes."]}}